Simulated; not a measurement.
{"formula": "Tl3Cu3Ta2S8", "space_group": "C2", "property": "point defect", "of": {"defect": "S vacancy", "site": ["S", "4c", 0.1663, 1.0016, 0.9319]}, "method": {"name": "DD-RSH-CAM supercell at one k-point, with the atoms held where r²SCAN+rVV10 left them after a search in PBEsol, and corrected for its size", "program": "VASP 6.6.1, with our DFT code for the band gap and the permittivities, and pydefect 0.10.1 for the correction", "known_error": "Seven anion vacancies' levels were 0.2 eV from measured ones on average."}, "notes": ["Charges from +2 to −4 were calculated, in a supercell of 64 atoms whose images lie 11.7 Å apart. There, at one mean-value k-point, away from Γ, VASP relaxed 25 defect structures with PBEsol, and then, with r²SCAN+rVV10, the best at each charge that the defect held. A relaxation stops, often at its first step in the second functional, once it is predicted to gain under 4 meV more in the first or 8 meV in the second, and that gain is counted. One that runs out of steps may have up to 50 meV left. The size correction (after Kumagai and Oba) uses a static permittivity of 13.4 to 18.8 by axis. Of three sites it is on the one that is lowest at a charge of +2, by 0.57 and 0.59 eV in PBEsol. Its other charges were started only there, and on another site its levels may differ. Of the four sites that S has, only three were calculated.", "Each charge's spin was chosen at a k-point that splits degenerate levels, and in PBEsol unless another came close there, so a higher one may be the true one. Only the nearest neighbours are listed, so longer bonds may be left out.", "The remaining notes are on the crystal's structure and ground state.", "r²SCAN+rVV10 puts Cu's and Ag's filled d levels too high, so such a compound's gap is typically 0.6 to 1.1 eV too narrow, and can close.", "With spin–orbit coupling a gap in r²SCAN+rVV10 is usually too narrow, so it needn't be nearer the real one than the gap without."], "caution": "Some of these results are doubtful; see the notes after them.", "values": {"host_band_gap_eV": 3.1, "stable_charges": [2, 1, 0, -1, -2], "further_charges_may_be_stable": true, "transition_levels": [{"charges": "+2/+1", "above_valence_band_eV": 0.83, "below_conduction_band_eV": 2.27}, {"charges": "+1/0", "above_valence_band_eV": 1.53, "below_conduction_band_eV": 1.57}, {"charges": "0/-1", "above_valence_band_eV": 2.81, "below_conduction_band_eV": 0.29}, {"charges": "-1/-2", "above_valence_band_eV": 2.91, "below_conduction_band_eV": 0.19}]}, "structure": {"cell": {"a": 19.234, "b": 5.514, "c": 7.237, "beta": 96.31}, "sites": [["Tl", "2a", 0, 0, 0], ["Tl", "4c", 0.1785, 0.5091, 0.2071], ["Cu", "2b", 0, 0.747, 0.5], ["Cu", "4c", 0.1263, 0.2452, 0.6808], ["Ta", "4c", 0.1317, 0.7449, 0.6911], ["S", "4c", 0.0383, 0.5094, 0.7564], ["S", "4c", 0.0945, 0.9798, 0.436], ["S", "4c", 0.1663, 1.0016, 0.9319], ["S", "4c", 0.2191, 0.4918, 0.6293]], "relaxed_in": "r²SCAN+rVV10", "starting_structure": "a calculated one from the Materials Project"}, "ground_state": {"method": "r²SCAN+rVV10", "program": "our DFT code", "energy_above_hull_meV_per_atom": 0, "magnetic_order": "none"}, "notes_on_the_results": {"notes": ["VASP then ran DD-RSH-CAM on seven of the defect's structures and on the perfect cell, with the atoms held. Those are the states that were stable in r²SCAN or might become so, and the hybrid hasn't tested any other charge. The valence-band top is the perfect cell's highest level, moved by r²SCAN's step from its k-point to the true top, and the gap of 3.1 eV is DD-RSH-CAM's by our DFT code. These values leave out spin–orbit coupling, which narrows the ground state's gap by 0.22 eV. DD-RSH-CAM's share of exact exchange falls from 100% at short range to 16% at long range, which is the inverse of the crystal's electronic permittivity, and is half way between at 0.4 Å. Where a band edge is made of d levels whose shell isn't full, DD-RSH-CAM's gap can be far too wide: by 1 to 3 eV in the monoxides from MnO to NiO (Liu et al., 2020, J. Phys.: Condens. Matter 32, 015502). In our tests it is 0.7 eV too wide in TiO₂, whose shell is empty, and in LiCoO₂, whose cobalt has no moment, it is 6.5 eV where HSE06 gives 4.2. In our tests DD-RSH-CAM gives Cu₂O its measured gap, but makes those of CuCl, CuBr and CuI 0.5 to 0.8 eV too wide.", "As the Fermi level rises through the gap, the defect's charge seems to go from +2 to +1, then 0, then −1, then −2. (+2/+1) lies 0.83 eV above the valence-band top and 2.27 eV below the conduction-band bottom. (+1/0) lies 1.53 eV above the valence-band top and 1.57 eV below the conduction-band bottom. (0/−1) lies 2.81 eV above the valence-band top and 0.29 eV below the conduction-band bottom. (−1/−2) lies 2.91 eV above the valence-band top and 0.19 eV below the conduction-band bottom.", "Counting from the valence-band top, the study from r²SCAN+rVV10's energies, in HSE06's gap of 2.6 eV, has (+2/+1) at 0.48 eV; (+1/0) at 1.05 eV; (0/−1) at 2.27 eV; (−1/−2) at 2.44 eV. That puts (+2/+1) 2.14 eV, (+1/0) 1.57 eV, (0/−1) 0.35 eV and (−1/−2) 0.18 eV below HSE06's conduction-band bottom.", "At a charge of +2, its nearest Ta (at first 2.29 Å away) moves about 0.2 Å inwards, and its nearest Cu (at first 2.32 Å away) moves about 0.15 Å outwards. At a charge of +1, with one unpaired electron and 75% of the atoms' spin on one Ta, its nearest Ta (at first 2.29 Å away) moves about 0.05 Å inwards, and its nearest Cu (at first 2.32 Å away) moves about 0.2 Å outwards. At a charge of 0, its nearest Ta (at first 2.29 Å away) moves about 0.1 Å outwards, and its nearest Cu (at first 2.32 Å away) moves about 0.55 Å inwards. At a charge of −1, with one unpaired electron and 61% of the atoms' spin on one Ta, its nearest Ta (at first 2.29 Å away) moves about 0.05 Å inwards, and its nearest Cu (at first 2.32 Å away) moves about 0.45 Å inwards. At a charge of −2, with two unpaired electrons and 63% of the atoms' spin on one Ta, one Tl atom nearby moves 1.0 Å towards the site, and then has 1 Cu at 3.16 Å, 6 S at 3.19 to 3.62 Å, 2 Ta at 3.20 to 3.77 Å and 1 Tl at 3.81 Å, while one other Tl atom moves 0.7 Å towards the site.", "At a charge of 0, DD-RSH-CAM leaves a force of 1.2 eV/Å, net of any in the perfect cell, on an atom, so that state might gain up to some tenths of an eV by relaxing.", "At a charge of −4 at least one starting structure didn't settle, or rearranged the whole cell, and is left out. That near the conduction-band bottom, and at so high a charge, (−1/−2) may not lie in the gap at all, given the error of the correction for the cell's size.", "The study in r²SCAN has these doubts, which the hybrid hasn't tested. A separate search, for the crystal's doping limits, found this defect lower, with a formation energy at the valence-band top of 6.96 eV at a charge of −2 and 9.68 eV at −3, though perhaps on another site. So a stable charge or a level may be missing or wrong here.", "The charge −1 is stable by only 0.05 eV, which is within this method's error, so it may not be stable at all."]}, "run_times": {"this_property": ["Our DFT code, r²SCAN DFPT permittivity and Born charges with their ground state (16 atoms, 48 k-points, further k-points of its own for the field's response): 37 s on 16 vCPUs (AMD EPYC).", "Our DFT code, RPA@r²SCAN dielectric matrix at one q-point with its ground state (16 atoms, 4 k-points, 1,591 empty bands, 150 eV screening cutoff): 1.9 min on 16 vCPUs (Intel Xeon).", "Our DFT code, DD-RSH-CAM single point (16 atoms, 30 k-points): 2.4 min on 16 vCPUs (AMD EPYC).", "Our DFT code, DD-RSH-CAM's screened stand-in single point with band energies (16 atoms, 30 k-points, bands at 2 k-points): 2.7 min on 16 vCPUs (AMD EPYC).", "Our DFT code, r²SCAN single point (16 atoms, 30 k-points): 19 s on 4 vCPUs (AMD EPYC).", "Our DFT code, r²SCAN single point (16 atoms, 135 k-points): 12 s on 16 vCPUs (AMD EPYC).", "Our DFT code, r²SCAN single point with band energies, 2 runs (16 atoms, 30 k-points): 11 s (bands at 27 k-points) and 27 s (bands at 79 k-points) on 16 vCPUs (AMD EPYC).", "Our DFT code, HSE06 single point with band energies (16 atoms, 30 k-points, bands at 2 k-points): 3.1 min on 16 vCPUs (Intel Xeon).", "Our DFT code, r²SCAN single point with band energies (16 atoms, 48 k-points, bands at 4 k-points): 36 s on 4 vCPUs (Intel Xeon).", "Our DFT code, r²SCAN DFPT Γ-point phonons, permittivity and Born charges with their ground state (16 atoms, 48 k-points, further k-points of its own for the field's response): 2.4 min on 16 vCPUs (Intel Xeon).", "Our DFT code, r²SCAN DFPT Γ-point phonons with their ground state (16 atoms, 162 k-points): 4.1 min on 16 vCPUs (Intel Xeon).", "pydefect, finite-size charge corrections, 34 runs: 2 to 3 s each on 4 vCPUs (AMD EPYC), summing to 83 s.", "Its runs, timed or not, include those on the perfect crystal, and the semilocal search for the defect's structures."]}}